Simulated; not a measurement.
{"conductor": "TiC (rock salt)", "boundary": "Σ17 (410)[001] symmetric tilt boundary", "disorientation_deg": 28.1, "series": ["The resistance of grain boundaries in TiC (rock salt): symmetric tilt about [001]", "The resistance of the Σ17 (410)[001] symmetric tilt boundary in cubic conductors"], "method": "Landauer transmission at zero bias between two semi-infinite perfect crystals, from plane-wave PAW DFT in our DFT code, in r²SCAN, PBEsol and LAK (the meta-GGA of Lebeda, Aschebrock and Kümmel), all on one structure. The junction's potential comes from a slab of 262 atoms, with about 25 Å or more of each crystal, k-points that span 57 Å or more, Fermi–Dirac occupations at 300 K and no search for lower electronic states. Each crystal's potential comes from a bulk run of its own. The plane waves fade out smoothly around 390 eV in r²SCAN, 390 eV in PBEsol and 570 eV in LAK. The conductance per area, G, is averaged over the electrons' energies at 300 K, with the atoms at rest, and is summed over 1,352 inequivalent k-points in r²SCAN, which the program refined. With G₁ and G₂ the perfect crystals' ballistic conductances, the specific resistance is 1/G − (1/G₁ + 1/G₂)/2, a formula that takes the arriving electrons' directions to be randomised. 1 fΩ m² is 10⁻¹⁵ Ω m². In r²SCAN, PBEsol and LAK we left out the program's second self-consistent run, at 300 K and on refined k-points.", "structure_found_by": "The clean boundary is flat, ordered and at 0 K. 1,460 trials on interatomic potentials, ranked by the learned potential PET-MAD, proposed its forms, at the crystal's own composition. r²SCAN relaxed the best in a periodic bicrystal, whose boundaries are about 13 Å apart, and this is the lowest that ended soundly, or the simplest that ties with it. It was then set between two perfect crystals at r²SCAN's lattice, which were held at the offset of that bicrystal's grains, and r²SCAN relaxed the 19 Å between them again, in a slab with about 7 Å or more of each.", "tests": "On 15 ordered grain boundaries in 11 conductors, 25 Å of each crystal in the slab changed the resistance by at most 0.5%. Relaxing a region about 10 Å thicker around each of those boundaries changed its resistance by at most 2%. As a second code, SIESTA with TBtrans repeated 200 of our smaller ordered boundaries in PBEsol, on the same structures and by the same formula. Of those, 95 had a guest, and 183 were drawn at random. It gave no result on 2 more. Our DFT code's whole resistance differed from SIESTA's by a median 1.3%, and by at most 20%.", "lab_check": "We found no usable measurement of the resistance of a boundary or fault in such a compound. On elemental metals' clean boundaries this method missed its lab check, as in earlier studies, since real polycrystals resisted up to several times as much.", "doubts": ["Some of these results are doubtful; see the notes after them."], "results": {"r²SCAN": {"specific_resistance_fOhm_m2": 14.6, "conductance_per_fOhm_m2": 0.05597, "perfect_crystal's_ballistic_conductance_per_fOhm_m2": 0.311, "percent_of_channels_reflected": 82.0, "program's_estimate_of_the_k_sum's_error_in_the_conductance_percent": 0.9}, "PBEsol": {"specific_resistance_fOhm_m2": 14.0, "conductance_per_fOhm_m2": 0.05819, "perfect_crystal's_ballistic_conductance_per_fOhm_m2": 0.31, "percent_of_channels_reflected": 81.2, "program's_estimate_of_the_k_sum's_error_in_the_conductance_percent": 0.8}, "LAK": {"specific_resistance_fOhm_m2": 14.3, "conductance_per_fOhm_m2": 0.05715, "perfect_crystal's_ballistic_conductance_per_fOhm_m2": 0.315, "percent_of_channels_reflected": 81.9, "program's_estimate_of_the_k_sum's_error_in_the_conductance_percent": 0.9}}, "range_across_methods_as_percent_of_their_mean": 4.8, "resistivity_that_one_such_boundary_across_a_line_every_10_nm_would_add_uOhm_cm": {"r²SCAN": 146, "PBEsol": 140, "LAK": 143}, "copper_calculated_likewise": {"boundary": "Σ5 (210)[001] symmetric tilt boundary", "specific_resistance_fOhm_m2": {"r²SCAN": 0.142, "PBEsol": 0.14, "LAK": 0.146}, "this_boundary's_over_that": {"r²SCAN": 100, "PBEsol": 100, "LAK": 98}}, "the_boundary": {"about": "In r²SCAN, for the clean boundary in the periodic bicrystal. A bond joins unlike atoms within 2.7 Å. An atom is disturbed if its neighbours lie, as a root mean square, over a tenth of the shortest bond from their places in either grain.", "lattice_constants_A": [4.328, 4.328, 4.328], "energy_J_m2": 2.643, "excess_volume_A3_per_A2": 0.47, "repeat's_area_A2": 38.6, "the_boundary's_plane_is": "no mirror or glide plane", "disturbed_atoms_per_nm2": 54.4, "net_bonds_missing_per_nm2": 15.5, "shortest_distances_A": {"bicrystal": {"C–C": 1.4, "C–Ti": 1.98, "Ti–Ti": 2.81}, "bulk": {"C–C": 3.06, "C–Ti": 2.16, "Ti–Ti": 3.06}}}, "its_electrons": {"method": "r²SCAN", "percent_reflected_at_0.15_eV_below_the_Fermi_level_at_it_and_0.15_eV_above": [84, 82, 77], "least_and_most_Bader_charge_e": {"between_the_crystals": {"C": [-1.91, -0.79], "Ti": [1.37, 1.81]}, "in_the_lower_crystal": {"C": -1.79, "Ti": 1.79}}}, "structure": {"repeat_in_the_plane_A": [[4.3276, 0.0, 0.0], [-2.1638, 8.9215, 0.0]], "lower_crystal": {"fills_the_heights_below_A": 3.036, "vectors_A": [[-4.3276, 0.0, 0.0], [-2.1638, -8.9215, 0.0], [-2.1638, -2.0992, 0.5248]], "atoms_A": [["Ti", -1.088, 5.831, 6.447], ["C", 1.076, 4.257, 9.071]]}, "atoms_between_A": [["C", 1.076, 0.585, 3.297], ["Ti", 3.24, 0.586, 3.304], ["C", 1.076, 7.408, 3.816], ["Ti", -1.088, 7.407, 3.815], ["C", -1.089, 5.305, 4.347], ["Ti", 1.076, 5.308, 4.349], ["C", 1.075, 3.214, 4.885], ["Ti", 3.24, 3.209, 4.867], ["C", 3.24, 1.118, 5.397], ["Ti", 1.076, 1.121, 5.385], ["C", -1.087, 7.929, 5.911], ["Ti", 1.075, 7.931, 5.897], ["Ti", -1.089, 5.823, 6.427], ["C", 1.077, 5.825, 6.448], ["Ti", 1.076, 3.736, 6.965], ["C", 3.241, 3.742, 7.014], ["Ti", 3.241, 1.652, 7.477], ["C", 1.075, 1.647, 7.506], ["Ti", -1.087, 8.469, 7.935], ["C", 1.074, 8.474, 8.001], ["Ti", 1.086, 6.332, 8.522], ["C", -1.092, 6.338, 8.536], ["Ti", 3.24, 4.222, 9.073], ["C", 1.075, 4.267, 9.176], ["Ti", 1.079, 2.198, 9.579], ["C", 3.238, 2.173, 9.678], ["Ti", 3.226, 0.045, 9.968], ["C", 1.086, 0.026, 10.05], ["Ti", -1.102, 6.851, 10.462], ["C", 1.056, 6.886, 10.585], ["Ti", 1.075, 4.803, 11.259], ["C", -1.077, 4.86, 11.455], ["C", 1.065, 2.657, 11.82], ["Ti", 3.231, 2.788, 11.839], ["Ti", 0.986, 0.649, 11.923], ["C", 1.42, 7.222, 11.925], ["C", 1.071, 6.742, 13.199], ["Ti", -1.089, 6.792, 13.32], ["C", -1.059, 8.817, 13.775], ["Ti", 1.075, 8.892, 13.86], ["C", 3.251, 2.11, 14.115], ["Ti", 1.088, 2.167, 14.283], ["C", 1.088, 4.119, 14.814], ["Ti", 3.251, 4.098, 14.9], ["C", -1.079, 6.2, 15.253], ["Ti", 1.096, 6.188, 15.287], ["C", 1.088, 8.368, 15.825], ["Ti", -1.074, 8.362, 15.89], ["C", 1.087, 1.523, 16.348], ["Ti", 3.253, 1.513, 16.402], ["C", 3.253, 3.618, 16.871], ["Ti", 1.089, 3.611, 16.925], ["C", 1.088, 5.719, 17.41], ["Ti", -1.077, 5.719, 17.438], ["C", -1.074, 7.803, 17.927], ["Ti", 1.088, 7.796, 17.944], ["C", 3.252, 0.999, 18.454], ["Ti", 1.088, 0.997, 18.472], ["C", 1.087, 3.091, 18.987], ["Ti", 3.252, 3.088, 19.008], ["C", -1.077, 5.19, 19.508], ["Ti", 1.089, 5.192, 19.516], ["C", 1.088, 7.294, 20.035], ["Ti", -1.075, 7.294, 20.044], ["C", 1.088, 0.464, 20.559], ["Ti", 3.252, 0.465, 20.557], ["C", 3.252, 2.569, 21.086], ["Ti", 1.088, 2.567, 21.09], ["C", 1.088, 4.664, 21.612], ["Ti", -1.076, 4.665, 21.606]], "upper_crystal": {"fills_the_heights_above_A": 21.871, "vectors_A": [[4.3276, 0.0, 0.0], [2.1638, 8.9215, 0.0], [2.1638, 2.0992, 0.5248]], "atoms_A": [["Ti", 3.252, 3.09, 18.985], ["C", 1.088, 4.665, 21.609]]}}, "notes_on_the_results": {"doubts": ["In the transmission's longer slab r²SCAN leaves a force of 0.12 eV/Å on a relaxed atom."]}, "run_times": ["r²SCAN relaxation between two leads, in our DFT code (122 atoms): 168 s on 32 vCPUs (Intel Xeon).", "r²SCAN transmission in our DFT code (262 atoms): 381 s on one H100.", "PBEsol transmission in our DFT code (262 atoms): 375 s on one H100.", "LAK transmission in our DFT code (262 atoms): 468 s on one H100."]}